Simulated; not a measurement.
{"formula": "CeAl4C4", "space_group": "I4/m", "property": "electric field gradients and quadrupole couplings", "method": {"name": "r²SCAN", "program": "dft", "known_error": "In our tests on 74 crystals, 83 quadrupole couplings of various elements lay typically 10% from the measured ones, and within 25% four times in five, though small ones can be far off."}, "notes": ["The gradients are for atoms at rest. Vzz is the tensor's principal value of largest size. A coupling is the size of eQVzz/h, for the isotope's tabulated quadrupole moment Q (Stone, IAEA, INDC(NDS)-0833, 2021).", "Spin–orbit coupling is left out, which can move the gradients at and beside Ce. In our tests it moved some heavy elements' by next to nothing, and Bi's in Bi₂Se₃ by over half.", "The remaining notes are on the crystal's structure and ground state.", "r²SCAN leaves the 4f electron of trivalent Ce at the Fermi level, which can make an insulator a metal. A partly filled 4f shell has several states in r²SCAN, and a calculation can end in one that is up to 0.1 eV per atom above the lowest."], "values": {"sites": {"Ce": {"Vzz_1e21_V_per_m2": null}, "Al": {"Vzz_1e21_V_per_m2": 2.91, "asymmetry": 0.6, "Vzz_axis": "at right angles to c (towards a neighbouring C)", "isotope": "27Al", "quadrupole_coupling_size_MHz": 10.3, "highest_NQR_line_MHz": 2.91}, "C": {"Vzz_1e21_V_per_m2": 0.74, "asymmetry": 0.25}}}, "structure": {"cell": {"a": 8.178, "c": 3.315}, "sites": [["Ce", "2a", 0, 0, 0], ["Al", "8h", 0.1807, 0.358, 0], ["C", "8h", 0.2479, 0.589, 0]], "relaxed_in": "r²SCAN", "starting_structure": "a guess, made by putting other elements into another crystal's structure, and relaxing or resizing it with learned potentials"}, "ground_state": {"method": "r²SCAN", "program": "dft", "energy_above_hull_meV_per_atom": 20, "magnetic_order": "none"}, "notes_on_the_results": {"notes": ["In 10²¹ V/m², Vzz comes out as −0.04 (asymmetry 0.00) at Ce. That isn't given as a value, since the f shell may be partly filled, and this calculation can't be relied on for which of its orbitals are filled.", "By Löwdin's projections, Al's p orbital along the axis of Vzz holds 0.48 electrons, and the two across it 0.55 each on average. These counts move charge from anions to cations, so they compare only between sites with like neighbours, and to about 0.03 electron. In our tests an imbalance of under 0.2 electron followed the gradient poorly.", "The remaining notes are on the crystal's structure and ground state.", "At its size, the gap in r²SCAN is typically 20 to 40% too narrow, by our tests, and can be under half the real one."]}, "run_times": {"this_property": ["r²SCAN single point with electric field gradients (9 atoms, 375 k-points): 29 s on 4 vCPUs (Intel Xeon).", "r²SCAN single point (9 atoms, 375 k-points): 19 s on 4 vCPUs (Intel Xeon).", "Together these used 3.2 vCPU-minutes."]}}